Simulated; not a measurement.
{"formula": "RbIn5S8", "space_group": "C2/m", "property": "electric field gradients and quadrupole couplings", "method": {"name": "r²SCAN", "program": "dft", "known_error": "In our tests on 74 crystals, 83 quadrupole couplings of various elements lay typically 10% from the measured ones, and within 25% four times in five, though small ones can be far off."}, "notes": ["The gradients are for atoms at rest. Vzz is the tensor's principal value of largest size. A coupling is the size of eQVzz/h, for the isotope's tabulated quadrupole moment Q (Stone, IAEA, INDC(NDS)-0833, 2021). A site's number counts its element's sites in the structure's order.", "Spin–orbit coupling is left out, which can move the gradients at and beside In. In our tests it moved some heavy elements' by next to nothing, and Bi's in Bi₂Se₃ by over half.", "The remaining notes are on the crystal's structure and ground state.", "The gap in r²SCAN is typically 20 to 30% too narrow, by our tests."], "caution": "Some of these results are doubtful; see the notes after them.", "structure": {"cell": {"a": 19.122, "b": 3.883, "c": 9.346, "beta": 103.11}, "sites": [["Rb", "2a", 0, 0, 0], ["In", "2d", 0, 0.5, 0.5], ["In", "4i", 0.1484, 0, 0.4224], ["In", "4i", 0.2111, 0, 0.8389], ["S", "4i", 0.0837, 0, 0.6313], ["S", "4i", 0.2634, 0, 0.3469], ["S", "4i", 0.3345, 0, 0.0209], ["S", "4i", 0.4264, 0, 0.705]], "relaxed_in": "r²SCAN", "starting_structure": "a calculated one from the Materials Project"}, "values": {"sites": {"Rb": {"Vzz_1e21_V_per_m2": -3.39, "asymmetry": 0.44, "isotope": "87Rb", "quadrupole_coupling_size_MHz": 10.9, "highest_NQR_line_MHz": 5.64}, "In1": {"Vzz_1e21_V_per_m2": -2.71, "asymmetry": 0.79, "Vzz_axis": "towards a neighbouring S", "isotope": "115In", "quadrupole_coupling_size_MHz": 50.6, "highest_NQR_line_MHz": 7.99}, "In2": {"Vzz_1e21_V_per_m2": -11.8, "asymmetry": 0.5, "Vzz_axis": "towards a neighbouring S", "isotope": "115In", "quadrupole_coupling_size_MHz": 220, "highest_NQR_line_MHz": 35.9}, "In3": {"Vzz_1e21_V_per_m2": -2.27, "asymmetry": 0.85, "Vzz_axis": "along b", "isotope": "115In", "quadrupole_coupling_size_MHz": 42.3, "highest_NQR_line_MHz": 6.62}, "S1": {"Vzz_1e21_V_per_m2": -2.09, "asymmetry": 0.29, "isotope": "33S", "quadrupole_coupling_size_MHz": 3.5, "highest_NQR_line_MHz": 1.78}, "S2": {"Vzz_1e21_V_per_m2": 6.7, "asymmetry": 0.64, "isotope": "33S", "quadrupole_coupling_size_MHz": 11.2, "highest_NQR_line_MHz": 5.99}, "S3": {"Vzz_1e21_V_per_m2": -3.58, "asymmetry": 0.08, "isotope": "33S", "quadrupole_coupling_size_MHz": 6.01, "highest_NQR_line_MHz": 3.01}, "S4": {"Vzz_1e21_V_per_m2": -3.72, "asymmetry": 0.46, "isotope": "33S", "quadrupole_coupling_size_MHz": 6.24, "highest_NQR_line_MHz": 3.23}}}, "ground_state": {"method": "r²SCAN", "program": "dft", "energy_above_hull_meV_per_atom": 0, "magnetic_order": "none"}, "notes_on_the_results": {"notes": ["By Löwdin's projections, In1's p orbital along the axis of Vzz holds 0.52 electrons, and the two across it 0.52 each on average; In2's p orbital along the axis of Vzz holds 0.54 electrons, and the two across it 0.48 each on average; In3's p orbital along the axis of Vzz holds 0.51 electrons, and the two across it 0.51 each on average. These counts move charge from anions to cations, so they compare only between sites with like neighbours, and to about 0.03 electron. In our tests an imbalance of under 0.2 electron followed the gradient poorly.", "Where the asymmetry is near 1, Vzz's sign and axis say little."]}, "run_times": {"this_property": ["r²SCAN single point with electric field gradients (14 atoms, 144 k-points): 7 s on 16 vCPUs (AMD EPYC).", "r²SCAN single point (14 atoms, 144 k-points): 9 s on 16 vCPUs (AMD EPYC).", "Together these used 4.3 vCPU-minutes."]}}